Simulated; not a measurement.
{"formula": "CsGaUO2(PO4)2", "space_group": "P-1", "property": "large polarons", "method": {"name": "r²SCAN, by Fröhlich's model and Feynman's solution of it, from the band masses, the Born charges and the vibrations at Γ", "program": "dft", "known_error": "In our tests on six simple semiconductors and halides, the electrons' coupling lay within 20% of the value that follows from measurements in five (listed by Devreese, arXiv:cond-mat/0004497) and was half of it in CuCl (whose measured phonon we took from memory), and holes, edges of d or f bands and compounds of Pb, Bi or Po weren't tested."}, "notes": ["Spin–orbit coupling is left out. Where an edge is made of the levels of U, other than s levels, it can change that carrier's mass severalfold, and the other values change with the mass.", "Masses are in electron masses, at the polar phonons' energy from each band edge, and α is the Fröhlich coupling. The model leaves out short-range forces, which can trap a carrier whatever its α.", "Here k is in the reciprocal vectors of the cell that is given.", "The remaining notes are on the crystal's structure and ground state.", "Where empty 5f levels set the gap, that in r²SCAN can be far narrower than a hybrid functional's, and we haven't tested it against measurement.", "With spin–orbit coupling a gap in r²SCAN is usually too narrow, so it needn't be nearer the real one than the gap without."], "structure": {"cell": {"a": 7.834, "b": 8.564, "c": 9.016, "alpha": 66.18, "beta": 70.22, "gamma": 83.58}, "sites": [["Cs", "2i", 0.1642, 0.1931, 0.4884], ["Ga", "2i", 0.2544, 0.9209, 0.012], ["U", "2i", 0.2848, 0.579, 0.6653], ["P", "2i", 0.027, 0.2356, 0.0566], ["P", "2i", 0.4578, 0.8266, 0.2833], ["O", "2i", 0.055, 0.7301, 0.7803], ["O", "2i", 0.0953, 0.0497, 0.1139], ["O", "2i", 0.1195, 0.7532, 0.027], ["O", "2i", 0.1319, 0.509, 0.5942], ["O", "2i", 0.1818, 0.3615, 0.9279], ["O", "2i", 0.2981, 0.8562, 0.4217], ["O", "2i", 0.3863, 0.0398, 0.7878], ["O", "2i", 0.41, 0.824, 0.1325], ["O", "2i", 0.4443, 0.6538, 0.7253], ["O", "2i", 0.4752, 0.3507, 0.6231]], "relaxed_in": "r²SCAN", "starting_structure": "a measured one from the Crystallography Open Database"}, "values": {"electron_frohlich_coupling": null, "electron_polaron_binding_meV": null, "electron_polaron_mass_m_e": null, "hole_frohlich_coupling": 13.7, "hole_polaron_binding_meV": null, "hole_polaron_mass_m_e": null, "mean_longitudinal_polar_phonon_meV": 42}, "ground_state": {"method": "r²SCAN", "program": "dft", "energy_above_hull_meV_per_atom": 0, "magnetic_order": "none"}, "notes_on_the_results": {"notes": ["ε∞ is 2.60 and ε₀ is 6.44, and 1/ε∞ − 1/ε₀, as a mean over directions, is 0.228. The longitudinal polar modes that screen most lie between 8 and 143 meV. One mean stands for them only roughly.", "Electrons, at the zone-boundary point k = (0.5, −0.5, 0): by our interpolation, one of their bands is flat, or curves the other way, in some direction, so no mass is given, and the model isn't applied.", "Holes, at the zone-boundary point k = (0, 0.5, 0.5): the conductivity mass is 9.4, and α uses ⟨√m⟩² = 8.6. Summed over the polar modes, α is 13.72, and with a mean phonon of 42 meV the length √(ħ/2mω) is 3.3 Å. The polaron is bound by 952 meV, and its mass is 6800. With the band's anisotropy, the coupling adds to the polaron's mass, to first order, as α = 16.79 would in a round band. By direction and band, the masses run from about 3.8 to 31 or more, so one mass stands for them only roughly. The polaron's binding and mass count as no value, since so strongly coupled a carrier may well trap itself and hop, which a large polaron's model doesn't describe. Many carriers would lie further from the edge than the band was followed, so the conductivity mass and the polaron's mass are rough.", "Each band within 0.12 eV of an edge is calculated out to 0.4 Å⁻¹ from it, and interpolated smoothly between the calculated directions. The conductivity mass is from the carriers' mean squared speed in those bands, by Boltzmann's weights. Their kT is set to two fifths of the phonons' energy, so that a parabolic band's current would be carried at that energy.", "For the coupling and the range of masses, a band is taken as a parabola in each direction, which understates α and the polaron's mass where it flattens further out. Where it doesn't reach the phonons' energy, the parabola is fitted where it comes nearest to that, and is rough. In the coupling, a split-off band counts by its Boltzmann factor at 300 K, or is left out if it's over 0.04 eV away and flat in some direction. A polaron's mass is the conductivity mass times the factor that Feynman's whole solution gives for the ellipsoid that best fits its band."]}, "run_times": {"this_property": ["r²SCAN DFPT Γ-point phonons, permittivity and Born charges with their ground state (30 atoms, 36 k-points, 4×4×4 k-mesh for the field's response in a reduced basis): 75 min on 16 vCPUs (Intel Xeon).", "r²SCAN single point with band energies, 4 runs (30 atoms, 3×3×3 k-mesh): from 19 s (bands at 15 k-points) to 63 s (bands at 189 k-points) on 16 vCPUs (Intel Xeon), summing to 2.8 min.", "Together these used 21 vCPU-hours."]}}